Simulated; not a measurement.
{"material": "amorphous Ge₂₃Sb₂₂Se₃₅.₈Te₁₉.₂", "family": "chalcogenide glasses", "design": {"Ge": 23, "As": 0, "Sb": 22, "Si": 0, "Ga": 0, "chalcogens": {"Se": 65, "Te": 35}}, "nominal_atomic_percent": {"Ge": 23, "Sb": 22, "Se": 35.75, "Te": 19.25}, "method": "A learned potential (a NEP fitted to r²SCAN-D3) cooled 16 melts of about 400 atoms from 1400 K at 0.5 K/ps in LAMMPS. The melts were cooled under 0.1 GPa, which was then released. The densities and neighbours are the potential's, at 300 K, over the 16 that stayed amorphous. The mean coordination counts an atom's neighbours, which lie within 1.18 times the sum of the covalent radii. The neighbours are counted in the same way. The rest are means over small cells, which the potential quenched faster. r²SCAN-D3 in the DFT code relaxed the atoms without spin, in a cell whose volume the potential had set, and HSE06 was run on the result. A gap lies between a cell's highest filled and lowest empty levels at Γ. The gap without tail states leaves about four orbitals per hundred atoms out of each band. The formation energy is from the elements' crystals, with no correction. The quench is many orders of magnitude faster than any real melt's, and the glass has no hydrogen or pores, so a deposited film may be denser or lighter. This composition may crystallise or unmix when it is really melted. In tests r²SCAN-D3 lowered the potential's resting cells by 20 to 75 meV/atom, so the potential's structures are approximate.", "check_against_measurements": {"summary": "This method's density was compared with 44 bulk chalcogenide glasses. It was 5% low on average and 12% low at worst, and a change between any two was off by 4.4% (root mean square). Between like glasses of one series it did no better than keeping the volume of an atom constant. The error follows the composition, for a reason that is unchecked. Ge–As–Se glasses with at most 25% Ge and at least 60% Se were 6 to 10% too light and GeS₂ 12%, while selenides with 33 to 40% Ge were within 2%, glasses with Ga within about 3%, and tellurides 0 to 5% too light. The number density is the same quantity over the known mean mass, so it has the same errors. No deposited film was compared, and nor was any gap, formation energy or coordination number.", "properties": {"density": {"bar": "met", "least_change_taken_as_resolved": "13%"}, "number density": {"bar": "met", "least_change_taken_as_resolved": "13%"}}}, "density_g_per_cm3": {"mean": 5.141, "standard_error": 0.011}, "atoms_per_nm3": {"mean": 32.153, "standard_error": 0.071}, "mean_coordination": {"mean": 2.87, "standard_error": 0.009}, "formation_energy_ev_per_atom": {"mean": -0.089, "standard_error": 0.003}, "r2scan_gap_ev": {"mean": 0.731, "standard_error": 0.034}, "r2scan_gap_without_tail_states_ev": {"mean": 1.262, "standard_error": 0.042}, "hse06_gap_ev": {"mean": 1.0, "standard_error": 0.038}, "hse06_gap_without_tail_states_ev": {"mean": 1.593, "standard_error": 0.041}, "each_glass_density_g_per_cm3": [5.1, 5.152, 5.103, 5.102, 5.132, 5.132, 5.188, 5.193, 5.167, 5.09, 5.1, 5.22, 5.073, 5.187, 5.12, 5.196], "neighbours": {"Ge": {"Ge": {"number": 0.363, "distance_angstrom": 2.558}, "Sb": {"number": 0.228, "distance_angstrom": 2.753}, "Se": {"number": 2.079, "distance_angstrom": 2.465}, "Te": {"number": 1.001, "distance_angstrom": 2.729}}, "Sb": {"Ge": {"number": 0.239, "distance_angstrom": 2.753}, "Sb": {"number": 0.422, "distance_angstrom": 2.973}, "Se": {"number": 1.52, "distance_angstrom": 2.7}, "Te": {"number": 1.135, "distance_angstrom": 2.945}}, "Se": {"Ge": {"number": 1.337, "distance_angstrom": 2.465}, "Sb": {"number": 0.935, "distance_angstrom": 2.7}}, "Te": {"Ge": {"number": 1.196, "distance_angstrom": 2.729}, "Sb": {"number": 1.297, "distance_angstrom": 2.945}, "Te": {"number": 0.019, "distance_angstrom": 2.914}}}, "small_cells": {"asked": 6, "relaxed": 6, "with_hse06": 6, "whose_relaxation_ended_early": 0, "with_crystalline_order": 0}, "run_times": ["a learned potential's quench at 0.5 K/ps in LAMMPS, 4 melts to a run, 4 runs (400 atoms): 6,429 to 6,613 s each on 4 vCPUs (AMD EPYC).", "a learned potential's quench of 6 small cells in LAMMPS (82 atoms): 292 s on 4 vCPUs (AMD EPYC).", "r²SCAN-D3 relaxation, 6 runs (80 to 83 atoms): 157 to 565 s each on 16 vCPUs (AMD EPYC).", "r²SCAN-D3 single point, 6 runs (80 to 83 atoms): 9 to 19 s each on 16 vCPUs (AMD EPYC).", "HSE06 single point, 6 runs (80 to 83 atoms): 44 to 93 s each on 16 vCPUs (AMD EPYC, Intel Xeon)."]}